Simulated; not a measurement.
{"material": "LiPdH", "space_group": "P4/mmm (123)", "method": "Plane-wave PAW DFT in our DFT code, on a perfect, fully ordered crystal, which may really be disordered, or stable only at another pressure or temperature. The main method, r²SCAN, relaxed it at 0 K within its space group, and searched its primitive cell for a lower electronic or magnetic state. Its Fermi surface is in r²SCAN, PBEsol, LAK (the meta-GGA of Lebeda, Aschebrock and Kümmel), HSE06 and r²SCAN with spin–orbit coupling, all from that structure and any moments, with no further search. Spin–orbit coupling is left out unless it's named. The interpolated bands were cut into sheets at a row of energies, for a thermal mean at 295 K, and Chambers's formula was summed over the electrons' semiclassical orbits on them, without magnetic breakdown. Except in any section on phonons, the scattering isn't calculated. Every state is assumed to have either the same mean free path λ or the same relaxation time, whose size then cancels from the weak-field Hall coefficient.", "definitions": "The Hall tensor R is that of E = (R B) × J, and is negative for electrons. Its mean is a third of its trace. The Hall density is 1/|eR|, from that mean, and counts the carriers only for a single round pocket. ρλ is the resistivity times an equal path, and its mean is that of the mean conductivity. The Hall mobility is the size of the mean R over the mean resistivity, so in an anisotropic metal it mixes directions. It's left out where the anisotropy is extreme, or puts it above the mobility for every choice of axes. The ballistic conductance is per area of the named plane. x lies along a, y in the plane of a and b, and z at right angles to both.", "tests": "Our tests, as shares of a Hall tensor's largest component (or of 0.5e-10 m³/C, if that is more), for assumed scattering: in the main method, finer meshes and sheets moved about 4,000 metals' tensors at 0 K by a median 0.3%, about one in 100 by over 10%, and the worst by 56%. Our own sum over the triangles stands in for the orbits where the usual sheets failed, where ρλ differs over tenfold between directions, or where the tensors at 0 and 295 K lie very far apart. In PBEsol, VASP with BoltzTraP2 repeated 131 cells of up to 8 atoms within a median 2.5% for equal paths and 5% for equal times, though a tenth were over about 20% off, and the worst 73%. The finer settings moved the mean transverse magnetoresistance at 100 T nm by a median 0.3% of itself and up to 20%, where it's over 0.001%. HSE06's k-mesh is twice as coarse as the others', and neither it nor the phonons' meshes were tested.", "lab_check": "Our Hall coefficients missed their lab check, which was fixed beforehand for equal paths. In 15 nonmagnetic compounds at room temperature, two of them silicides and none an aluminide, the main method's differed from the measured ones by a median 59%, with one sign wrong, and 5 of 14 elements' signs were wrong too. For equal times the compounds' differed by 57%, with no sign wrong. With the phonons' own scattering they differed by 39%, with no sign wrong, in the 14 that gave a value. Most of the measurements are of films or were read off figures, and three doubtful ones were left out. Other studies of three of our worst misses, which we looked for only afterwards, differ from those used by up to tenfold and lie nearer to ours, so these figures may overstate our errors up to twofold.", "doubts": ["Some of these results are doubtful; see the notes after them."], "with_the_phonons'_scattering": {"method": "The linearised Boltzmann equation was solved at 295 K, at each functional's own 0 K lattice and without spin–orbit coupling, with harmonic phonons and their couplings from density-functional perturbation theory. It leaves out thermal expansion, anharmonicity, defects and all other scattering. The mean free path is ρλ over the resistivity, averaged over three axes.", "doubts": ["Some of these results are doubtful; see the notes after them."], "by_method": {"r²SCAN": {"Hall_coefficient_1e-10_m3_C": {"field along a": -4.55, "field along c": 0.628, "mean": -2.83}, "resistivity_uohm_cm": {"along a": 12.7, "along c": 8.04, "mean": 10.6}, "mean_free_path_nm": 13.9, "Hall_mobility_cm2_V_s": 27.0, "cell_lengths_A": [2.775, 2.775, 3.931]}, "PBEsol": {"Hall_coefficient_1e-10_m3_C": {"field along a": -3.14, "field along c": 1.38, "mean": -1.63}, "resistivity_uohm_cm": {"along a": 7.23, "along c": 6.37, "mean": 6.92}, "mean_free_path_nm": 20.6, "Hall_mobility_cm2_V_s": 24.0, "cell_lengths_A": [2.755, 2.755, 3.932]}, "RPBE": {"Hall_coefficient_1e-10_m3_C": {"field along a": -6.11, "field along c": -0.054, "mean": -4.09}, "resistivity_uohm_cm": {"along a": 17.3, "along c": 10.4, "mean": 14.2}, "mean_free_path_nm": 10.9, "Hall_mobility_cm2_V_s": 29.0, "cell_lengths_A": [2.82, 2.82, 4.021]}}, "the_resistivity's_lab_check": "This method missed its lab check. At room temperature the main method differed from the measured phonon-limited resistivities of 10 compounds by a factor of 1.6 on average (7 too low). Studies of one compound can differ by 70%. It differed from 16 less certain values, most of which include defects' resistance, by a factor of 1.9 on average (15 too low).", "notes_on_the_results": {"doubts": ["In RPBE the program warned that its phonons hadn't converged with their meshes."]}}, "Hall_coefficient_at_295_K_for_assumed_scattering_1e-10_m3_C": {"r²SCAN": {"equal_mean_free_paths": {"field along a": -3.12, "field along c": 3.33, "mean": -0.967}, "equal_relaxation_times": {"field along a": -1.6, "field along c": 3.02, "mean": -0.056}}, "PBEsol": {"equal_mean_free_paths": {"field along a": -3.05, "field along c": 3.34, "mean": -0.924}, "equal_relaxation_times": {"field along a": -1.58, "field along c": 2.89, "mean": -0.093}}, "LAK": {"equal_mean_free_paths": {"field along a": -2.98, "field along c": 3.33, "mean": -0.874}, "equal_relaxation_times": {"field along a": -1.56, "field along c": 3.15, "mean": 0.007}}, "HSE06": {"equal_mean_free_paths": {"field along a": -3.23, "field along c": 3.15, "mean": -1.1}, "equal_relaxation_times": {"field along a": -1.62, "field along c": 3.35, "mean": 0.041}}, "r²SCAN with spin–orbit coupling": {"equal_mean_free_paths": {"field along a": -3.11, "field along c": 3.34, "mean": -0.963}, "equal_relaxation_times": {"field along a": -1.6, "field along c": 3.05, "mean": -0.049}}}, "its_mean_for_equal_paths": {"sign": "All 5 methods with a value have it negative, though they share that assumption.", "range_across_methods_1e-10_m3_C": 0.226, "as_percent_of_their_mean_size": 23.0}, "from_that_mean": {"r²SCAN": {"sign": "as of electrons", "Hall_density_1e22_per_cm3": 6.46, "Hall_density_per_atom": 0.652, "Hall_mobility_for_each_nm_of_path_cm2_V_s": 0.654}, "PBEsol": {"sign": "as of electrons", "Hall_density_1e22_per_cm3": 6.75, "Hall_density_per_atom": 0.682, "Hall_mobility_for_each_nm_of_path_cm2_V_s": 0.631}, "LAK": {"sign": "as of electrons", "Hall_density_1e22_per_cm3": 7.14, "Hall_density_per_atom": 0.721, "Hall_mobility_for_each_nm_of_path_cm2_V_s": 0.601}, "HSE06": {"sign": "as of electrons", "Hall_density_1e22_per_cm3": 5.65, "Hall_density_per_atom": 0.571, "Hall_mobility_for_each_nm_of_path_cm2_V_s": 0.718}, "r²SCAN with spin–orbit coupling": {"sign": "as of electrons", "Hall_density_1e22_per_cm3": 6.48, "Hall_density_per_atom": 0.654, "Hall_mobility_for_each_nm_of_path_cm2_V_s": 0.652}}, "by_band_in_r²SCAN_for_equal_paths": {"about": "The bands near the Fermi level, upwards in energy, but for those with next to no part. Two that a screw axis sticks together on a face of the zone count as one.", "bands": [{"percent_of_the_conductivity": 45.6, "part_of_the_mean_Hall_coefficient_1e-10_m3_C": 1.11}, {"percent_of_the_conductivity": 54.4, "part_of_the_mean_Hall_coefficient_1e-10_m3_C": -2.08}]}, "magnetoresistance": {"about": "The rise of the resistivity in a field, in % and to no finer than 0.001, for equal paths. It depends only on the field times the path. A mean is over fields and currents along x, y and z. These values have no lab check.", "transverse_mean": {"r²SCAN": {"100 T nm": 0.18, "1000 T nm": 9.3}, "PBEsol": {"100 T nm": 0.18, "1000 T nm": 9.6}, "LAK": {"100 T nm": 0.16, "1000 T nm": 8.7}, "HSE06": {"100 T nm": 0.19, "1000 T nm": 9.2}, "r²SCAN with spin–orbit coupling": {"100 T nm": 0.18, "1000 T nm": 9.3}}, "longitudinal_mean": {"r²SCAN": {"100 T nm": 0.014, "1000 T nm": 0.79}, "PBEsol": {"100 T nm": 0.013, "1000 T nm": 0.75}, "LAK": {"100 T nm": 0.014, "1000 T nm": 0.76}, "HSE06": {"100 T nm": 0.018, "1000 T nm": 0.83}, "r²SCAN with spin–orbit coupling": {"100 T nm": 0.014, "1000 T nm": 0.78}}, "in_r²SCAN_at_100_T_nm": {"field along x": {"current along x": 0.018, "current along y": 0.11, "current along z": 0.18}, "field along y": {"current along x": 0.11, "current along y": 0.018, "current along z": 0.18}, "field along z": {"current along x": 0.26, "current along y": 0.26, "current along z": 0.007}}}, "Fermi_surface": {"r²SCAN": {"rho_lambda_1e-16_ohm_m2": {"along a": 14.9, "along c": 14.6, "mean": 14.8}, "mean_speed_1e5_m_s": 10.4, "ballistic_conductance_1e15_S_m2": {"(001)": 0.471, "(100)": 0.537, "(110)": 0.454, "(101)": 0.532, "(111)": 0.485}}, "PBEsol": {"rho_lambda_1e-16_ohm_m2": {"along a": 14.7, "along c": 14.5, "mean": 14.6}, "mean_speed_1e5_m_s": 9.84, "ballistic_conductance_1e15_S_m2": {"(001)": 0.479, "(100)": 0.54, "(110)": 0.463, "(101)": 0.536, "(111)": 0.491}}, "LAK": {"rho_lambda_1e-16_ohm_m2": {"along a": 14.7, "along c": 14.2, "mean": 14.5}, "mean_speed_1e5_m_s": 10.3, "ballistic_conductance_1e15_S_m2": {"(001)": 0.482, "(100)": 0.542, "(110)": 0.458, "(101)": 0.541, "(111)": 0.492}}, "HSE06": {"rho_lambda_1e-16_ohm_m2": {"along a": 15.3, "along c": 15.4, "mean": 15.4}, "mean_speed_1e5_m_s": 11.7, "ballistic_conductance_1e15_S_m2": {"(001)": 0.448, "(100)": 0.521, "(110)": 0.433, "(101)": 0.511, "(111)": 0.464}}, "r²SCAN with spin–orbit coupling": {"rho_lambda_1e-16_ohm_m2": {"along a": 14.9, "along c": 14.6, "mean": 14.8}, "mean_speed_1e5_m_s": 10.3, "ballistic_conductance_1e15_S_m2": {"(001)": 0.471, "(100)": 0.537, "(110)": 0.455, "(101)": 0.532, "(111)": 0.485}}}, "at_0_K": {"Hall_coefficient_1e-10_m3_C": {"r²SCAN": {"equal_mean_free_paths": {"field along a": -3.11, "field along c": 3.35, "mean": -0.96}, "equal_relaxation_times": {"field along a": -1.6, "field along c": 3.02, "mean": -0.058}}}, "largest_change_of_a_component_with_finer_meshes_and_sheets_in_r²SCAN": {"equal_mean_free_paths": {"1e-10_m3_C": 0.001, "percent_of_the_largest_component": 0.0}, "equal_relaxation_times": {"1e-10_m3_C": 0.002, "percent_of_the_largest_component": 0.0}}}, "copper_calculated_likewise": {"Hall_coefficient_at_295_K_1e-10_m3_C": {"with_the_phonons'_scattering": {"r²SCAN": -0.399, "PBEsol": -0.389, "RPBE": -0.477}, "equal_mean_free_paths": {"r²SCAN": -0.357, "PBEsol": -0.358, "LAK": -0.35, "HSE06": -0.375}, "equal_relaxation_times": {"r²SCAN": -0.452, "PBEsol": -0.453, "LAK": -0.444, "HSE06": -0.472}}, "transverse_magnetoresistance_at_100_T_nm_percent": {"r²SCAN": 0.027, "PBEsol": 0.027, "LAK": 0.027, "HSE06": 0.028}}, "structure_in_r²SCAN": {"conventional_cell": {"lengths_A": [2.7755, 2.7755, 3.931], "angles_deg": [90.0, 90.0, 90.0]}, "primitive_vectors_A": [[2.7755, 0.0, 0.0], [0.0, 2.7755, 0.0], [0.0, 0.0, 3.931]], "fractional_sites": [["Li", 0.0, 0.0, 0.0], ["Pd", 0.5, 0.5, 0.5], ["H", 0.0, 0.0, 0.5]]}, "notes_on_the_results": {"doubts": ["For a field along at least one axis, the Hall coefficient's sign depends on the scattering."]}, "run_times": ["r²SCAN relaxation of the crystal, with a search for lower electronic states, in our DFT code (3 atoms): 49 s on 32 vCPUs (Intel Xeon).", "r²SCAN Fermi sheets at 295 K, with their orbits in a magnetic field, in our DFT code (3 atoms): 35 s on 16 vCPUs (Intel Xeon).", "r²SCAN Fermi sheets at 0 K, with their orbits in a magnetic field, in our DFT code, 2 runs (3 atoms): 8 to 29 s each on 16 vCPUs (Intel Xeon).", "PBEsol Fermi sheets at 295 K, with their orbits in a magnetic field, in our DFT code (3 atoms): 15 s on 16 vCPUs (AMD EPYC).", "LAK Fermi sheets at 295 K, with their orbits in a magnetic field, in our DFT code (3 atoms): 14 s on 16 vCPUs (AMD EPYC).", "HSE06 Fermi sheets at 295 K, with their orbits in a magnetic field, in our DFT code (3 atoms): 35 s on 16 vCPUs (Intel Xeon).", "r²SCAN with spin–orbit coupling Fermi sheets at 295 K, with their orbits in a magnetic field, in our DFT code (3 atoms): 24 s on 16 vCPUs (Intel Xeon).", "r²SCAN phonons and their Hall coefficient, in our DFT code (3 atoms): 226 s on 32 vCPUs (AMD EPYC).", "PBEsol relaxation of the crystal, with a search for lower electronic states, in our DFT code (3 atoms): 50 s on 32 vCPUs (Intel Xeon).", "PBEsol phonons and their Hall coefficient, in our DFT code (3 atoms): 154 s on 32 vCPUs (AMD EPYC).", "RPBE relaxation of the crystal, with a search for lower electronic states, in our DFT code (3 atoms): 20 s on 32 vCPUs (AMD EPYC).", "RPBE phonons and their Hall coefficient, in our DFT code (3 atoms): 444 s on 32 vCPUs (Intel Xeon)."]}